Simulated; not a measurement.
{"material": "amorphous Mo₅₅Ni₃₄Co₁₁", "nominal_atomic_percent": {"Co": 11.0, "Mo": 55.0, "Ni": 34.0}, "how_its_cells_were_made": "The learned potential PET-OMat-S 1.0 cooled 6 melts of about 100 atoms (starting temperature 1900 to 2300 K) at 15 to 150 K/ps, with its pressure corrected to DFT's, to 45% of their starting temperature, and then to 300 K in a few ps. VASP, in r²SCAN at one k-point, with collinear spin from a ferromagnetic start, then relaxed each glass's atoms and volume at 0 K. So fast a quench leaves more disorder than a real glass has, and the composition may really crystallise or unmix.", "cell": "Number 5 of 6. One cell's values scatter about the glass's.", "atoms_in_the_cell": {"Co": 10, "Mo": 54, "Ni": 33}, "structure": {"method": "A learned potential's quench, relaxed in r²SCAN by VASP.", "cubic_cell_side_angstrom": 10.948, "positions_angstrom": {"Co": [[9.4, 0.65, 10.88], [0.9, 5.98, 10.27], [1.15, 10.37, 6.9], [7.13, 10.82, 6.16], [6.56, 7.89, 0.82], [6.24, 0.33, 3.69], [7.49, 6.52, 5.14], [6.86, 2.08, 5.27], [6.55, 8.98, 4.53], [2.45, 0.99, 5.29]], "Mo": [[5.55, 6.0, 9.82], [6.09, 6.64, 3.12], [2.75, 8.29, 7.24], [3.35, 7.25, 3.26], [1.7, 5.21, 3.54], [2.75, 9.75, 9.36], [0.53, 6.06, 7.71], [0.56, 7.82, 3.34], [5.04, 3.39, 9.15], [9.47, 2.62, 8.91], [9.0, 8.51, 4.89], [5.0, 9.01, 10.47], [3.16, 4.31, 10.73], [3.91, 4.23, 2.44], [9.34, 1.45, 6.43], [4.7, 10.54, 5.35], [7.69, 4.6, 9.64], [7.25, 2.64, 7.81], [4.4, 2.53, 4.67], [6.33, 2.46, 2.56], [10.75, 1.39, 2.26], [4.67, 9.35, 2.69], [10.83, 0.32, 8.78], [0.44, 2.34, 10.53], [0.89, 10.6, 0.18], [4.89, 7.59, 5.59], [6.57, 5.84, 7.29], [8.7, 0.06, 4.29], [4.45, 6.68, 1.05], [5.18, 0.65, 9.54], [2.95, 7.01, 9.68], [0.34, 8.08, 0.59], [7.44, 7.94, 9.27], [10.57, 3.78, 3.77], [3.69, 5.35, 7.63], [7.72, 0.1, 8.6], [9.5, 9.84, 7.04], [1.98, 3.74, 5.7], [6.06, 4.32, 0.95], [2.52, 9.28, 4.83], [2.75, 1.6, 9.63], [1.64, 3.94, 8.64], [8.28, 4.11, 5.65], [9.04, 3.23, 1.13], [0.13, 10.35, 4.62], [1.05, 3.93, 1.4], [7.13, 1.97, 10.71], [8.25, 4.94, 3.03], [1.87, 10.29, 2.53], [2.13, 6.56, 5.6], [10.22, 6.04, 4.96], [0.5, 8.44, 8.77], [7.45, 9.35, 2.4], [8.18, 6.08, 0.71]], "Ni": [[3.59, 10.83, 0.57], [10.04, 9.82, 2.22], [8.64, 2.38, 3.67], [9.18, 7.28, 7.19], [7.08, 8.42, 6.85], [10.67, 3.71, 6.55], [4.1, 5.2, 4.84], [1.98, 6.35, 1.35], [1.13, 1.81, 7.3], [7.32, 10.1, 10.83], [2.27, 1.74, 1.22], [3.25, 0.24, 7.44], [5.43, 3.81, 6.53], [3.96, 0.95, 2.84], [8.15, 0.75, 1.9], [8.88, 8.4, 0.63], [6.19, 4.36, 4.28], [2.03, 2.52, 3.43], [0.33, 8.22, 6.09], [5.02, 7.69, 8.14], [3.43, 2.64, 7.26], [10.12, 4.61, 10.31], [8.99, 7.34, 2.8], [4.57, 2.24, 0.6], [5.81, 0.24, 1.29], [5.36, 9.92, 7.71], [9.62, 6.88, 9.61], [9.45, 9.45, 9.69], [2.79, 8.61, 0.88], [5.36, 1.32, 7.08], [0.24, 1.81, 4.97], [10.51, 5.81, 1.77], [9.13, 5.01, 7.76]]}}, "density": {"method": "The volume that VASP's r²SCAN gave after the learned potential's quench.", "known_error": "Against 31 measured amorphous metals it was 3% high on average, and its root-mean-square error in a change was 9%.", "g_per_cm3": 9.75}}